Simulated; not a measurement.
{"formula": "Sc3In3ZrSe8", "space_group": "R-3m", "property": "point defect", "of": {"defect": "Zr on Sc's site"}, "method": {"name": "r²SCAN+rVV10 supercell at one k-point, searched from several starting structures in PBEsol, corrected for its size, and set against HSE06's band edges", "program": "VASP 6.6.1, with our DFT code for the band edges and the permittivity, our DFT code for the search for higher spins, and pydefect 0.10.1 for the correction", "known_error": "This sort of defect wasn't checked systematically, but donors' levels deeper than 0.1 eV were 0.4 eV from measured ones on average, and anion vacancies' 0.6 eV; formation energies were 0.5 eV off for Schottky and Frenkel pairs, nearly all in halides, and a like calculation of neutral oxygen vacancies was 0.8 eV off; those tests had no host whose gap r²SCAN closes."}, "notes": ["Charges from +1 to −1 were calculated, in a supercell of 60 atoms whose images lie 11.7 Å apart. There, at one mean-value k-point, away from Γ, VASP relaxed ten defect structures with PBEsol, and then, with r²SCAN+rVV10, the best at each charge that the defect held. A relaxation stops, often at its first step in the second functional, once it is predicted to gain under 4 meV more in the first or 8 meV in the second, and that gain is counted. One that runs out of steps may have up to 50 meV left. The size correction (after Kumagai and Oba) uses a static permittivity of 26 to 39 by axis, from our DFT code's perturbation theory with r²SCAN. That functional gives this crystal next to no gap, so the permittivity is a rough one, from a coarse k-mesh that avoids the points of high symmetry, and with the response to a field in HSE06.", "Only the nearest neighbours are listed, so longer bonds may be left out."], "caution": "Some of these results are doubtful; see the notes after them.", "structure": {"cell": {"a": 7.719, "c": 22.773}, "sites": [["Sc", "9d", 0.5, 0, 0.5], ["In", "9e", 0.5, 0, 0], ["Zr", "3b", 0, 0, 0.5], ["Se", "6c", 0, 0, 0.2335], ["Se", "18h", 0.1662, 0.8338, 0.568]], "relaxed_in": "r²SCAN+rVV10", "starting_structure": "a calculated one from the Alexandria database"}, "values": {"host_band_gap_eV": 0.29, "stable_charges": null, "transition_levels": null, "formation_energy_with_fermi_level_at_valence_band_top_eV": {"+1": 0.3, "0": 0.25}, "formation_energy_with_fermi_level_in_mid_gap_eV": 0.25, "growth_for_these_energies": {"favours_the_defect": "most", "chemical_potentials_from_elements_at_0_K_eV": {"Zr": -2.09, "Sc": -2.98}, "in_equilibrium_with": ["the phases into which the crystal would decompose, in its place", "elemental In", "solid InSe from the Materials Project", "solid Sc₂Se₃ from the Materials Project", "solid ZrSe₂ from the Materials Project"]}, "unpaired_electrons": {"0": 1}}, "ground_state": {"method": "r²SCAN+rVV10", "program": "our DFT code", "energy_above_hull_meV_per_atom": 26, "magnetic_order": "none"}, "notes_on_the_results": {"notes": ["Aligned by the mean electrostatic potential, HSE06's valence-band top lies 0.07 eV below r²SCAN+rVV10's, and its conduction-band bottom 0.24 eV above r²SCAN+rVV10's, whose bands overlap by 0.02 eV with the supercell's settings. Since its bands meet or nearly do, r²SCAN+rVV10's edges needn't be the same states as HSE06's, so whatever rests on them is rough. Unless it is said below, a deep level stays put while those edges move, so its depth changes by that edge's shift.", "The defect came out neutral at every Fermi level, but that isn't settled, and it may well have a level in the gap. No positive state was found to be stable in the gap (though the crossing (+1/0) lies only 0.05 eV inside the valence band). It isn't known whether the defect can turn negative.", "At a charge of 0, with one unpaired electron and 78% of the atoms' spin on three Zr, it has 6 Se at 2.70 to 2.72 Å, where Sc had 6 Se at 2.71 Å.", "These energies put the crystal 26 meV per atom above its competing phases of other formulas, which is within the functional's error, so it is taken as level with them, which narrows the chemical potentials' range or fixes them.", "Where a closed shell's last filled and first empty orbitals lay close in energy and were at least partly localised, our DFT code relaxed it in r²SCAN+rVV10 both without spin and as a triplet. For the charge of −1, where they lay 0.15 eV apart, the triplet puts an electron into the conduction band, and so isn't counted as a state of the defect; its total energy is 0.01 eV lower than the closed shell's. With the true, wider gap the defect might hold such a triplet, so the spin at −1 is unsure in r²SCAN+rVV10. No state with opposed spins and no net moment was sought.", "For the charge of −1 the higher spin is passed over only for how its spread carriers are counted. With the true, wider gap the defect might hold them otherwise than in r²SCAN+rVV10, and that spin might then be the lower. So the energy at a charge of −1 turns on that, and isn't settled. That leaves the list of stable charges unsettled.", "Where Zr has a partly filled d or f shell, its levels are less sure, since r²SCAN misplaces such a shell. At a charge of −1 the extra electrons spread widely from each of the search's usual starting structures that settled in PBEsol, whose conduction band lies too low. A DX centre isn't ruled out.", "This method gives each carrier all of its band edge's move from r²SCAN to HSE06, or none of it, though a carrier may really take a part. Carriers in a wide orbital are given all of it, which raises the calculated state by 0.5 eV at a charge of −1, and may be too much. So the energy at a charge of −1 turns on that, and isn't settled.", "These numbers aren't settled, and are only for information. The only charge that came out stable is 0. With the Fermi level at the valence-band top, the formation energy came out at 1.00 eV at a charge of −1.", "The remaining notes are on the crystal's structure and ground state.", "The ground state's bands, in r²SCAN+rVV10, touch or overlap only slightly, and that functional can close a real gap."]}, "run_times": {"this_property": ["Our DFT code, r²SCAN single point, 2 runs (15 atoms): 10 s (25 k-points) and 17 s (100 k-points) on 4 vCPUs (AMD EPYC).", "Our DFT code, r²SCAN single point (15 atoms, 245 k-points): 9 s on 16 vCPUs (AMD EPYC).", "Our DFT code, r²SCAN single point with band energies, 2 runs (15 atoms, 4×4×4 k-mesh): 11 s (bands at 51 k-points) and 30 s (bands at 249 k-points) on 16 vCPUs (AMD EPYC).", "Our DFT code, r²SCAN single point with band energies, 2 runs (15 atoms, 4×4×4 k-mesh): 16 s (bands at 7 k-points) and 23 s (bands at 17 k-points) on 4 vCPUs (AMD EPYC).", "Our DFT code, HSE06 single point with band energies, 2 runs (15 atoms, 50 k-points): 2.0 min (bands at 1 k-point) and 4.1 min (bands at 3 k-points) on 16 vCPUs.", "Our DFT code, r²SCAN single point with band energies (15 atoms, 4×4×4 k-mesh, bands at 4 k-points): 20 s on 4 vCPUs (Intel Xeon).", "Our DFT code, r²SCAN DFPT permittivity and Born charges with their ground state (15 atoms, 25 k-points): 6.4 min on 16 vCPUs (Intel Xeon).", "Our DFT code, HSE06 DFPT permittivity and Born charges with their ground state (15 atoms, 25 k-points): 63 min on 32 vCPUs (Intel Xeon).", "Our DFT code, r²SCAN DFPT Γ-point phonons with their ground state (15 atoms, 25 k-points): 32 min on 16 vCPUs (Intel Xeon).", "pydefect, finite-size charge corrections, 14 runs: 2 to 4 s each on 4 vCPUs, summing to 39 s.", "Our DFT code, r²SCAN+rVV10 relaxation of a supercell's atoms, to compare its spins, 2 runs (60 atoms, 1 k-point): 2.3 min (spin-polarised, 3 steps) and 2.6 min (2 steps) on 4 vCPUs.", "Its runs, timed or not, include those on the perfect crystal, and any on an element, but not those behind its hull of competing phases."]}}